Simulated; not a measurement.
{"formula": "Cs6InAs3", "space_group": "P2_1/m", "property": "large polarons", "method": {"name": "r²SCAN+rVV10, by Fröhlich's model and Feynman's solution of it, from the band masses, the Born charges and the vibrations at Γ, with the response to a field in r²SCAN", "program": "dft", "known_error": "In our tests on six simple semiconductors and halides, the electrons' coupling lay within 20% of the value that follows from measurements in five (listed by Devreese, arXiv:cond-mat/0004497) and was half of it in CuCl (whose measured phonon we took from memory), and holes, edges of d or f bands and compounds of Pb, Bi or Po weren't tested."}, "notes": ["Spin–orbit coupling is left out. Where an edge is made of the levels of In or As, other than s levels, it can change that carrier's mass severalfold, and the other values change with the mass.", "Masses are in electron masses, at the polar phonons' energy from each band edge, and α is the Fröhlich coupling. The model leaves out short-range forces, which can trap a carrier whatever its α.", "Here k is in the reciprocal vectors of the cell that is given.", "The remaining notes are on the crystal's structure and ground state.", "The gap in r²SCAN+rVV10 is typically 20 to 30% too narrow, by our tests."], "caution": "Some of these results are doubtful; see the notes after them.", "structure": {"cell": {"a": 10.403, "b": 6.306, "c": 12.141, "beta": 101.38}, "sites": [["Cs", "2e", 0.0389, 0.25, 0.0748], ["Cs", "2e", 0.055, 0.25, 0.4529], ["Cs", "2e", 0.3718, 0.25, 0.985], ["Cs", "2e", 0.3852, 0.25, 0.3261], ["Cs", "2e", 0.4055, 0.25, 0.6374], ["Cs", "2e", 0.7443, 0.25, 0.2163], ["In", "2e", 0.8285, 0.25, 0.7225], ["As", "2e", 0.0824, 0.25, 0.7712], ["As", "2e", 0.6872, 0.25, 0.8808], ["As", "2e", 0.71, 0.25, 0.5119]], "relaxed_in": "r²SCAN+rVV10", "starting_structure": "a measured one from the Crystallography Open Database"}, "values": {"electron_frohlich_coupling": 1.29, "electron_polaron_binding_meV": 18, "electron_polaron_mass_m_e": 0.36, "hole_frohlich_coupling": null, "hole_polaron_binding_meV": null, "hole_polaron_mass_m_e": null, "mean_longitudinal_polar_phonon_meV": 14}, "ground_state": {"method": "r²SCAN+rVV10", "program": "dft", "energy_above_hull_meV_per_atom": 0, "magnetic_order": "none"}, "notes_on_the_results": {"notes": ["ε∞ is 6.55 and ε₀ is 12.8, and 1/ε∞ − 1/ε₀, as a mean over directions, is 0.0752. The longitudinal polar modes that screen most lie between 11 and 27 meV.", "Electrons, at Γ: the conductivity mass is 0.28, and α uses ⟨√m⟩² = 0.29. Summed over the polar modes, α is 1.29, and with a mean phonon of 14 meV the length √(ħ/2mω) is 30.9 Å. The polaron is bound by 18.3 meV, and its mass is 0.36.", "Holes, at the zone-boundary point k = (0.5, 0, 0): the conductivity mass is 1.3, and α uses ⟨√m⟩² = 1.5. Summed over the polar modes, α is 2.94, and with a mean phonon of 14 meV the length √(ħ/2mω) is 13.6 Å. The polaron is bound by 42.6 meV, and its mass is 2.5. By direction and band, the masses run from about 0.77 to 3.0 or more, so one mass stands for them only roughly. None of these numbers for the holes counts as a value, since in r²SCAN+rVV10 another valley at a point near k = (0, 0.12, 0), or a flat stretch of the band, lies within 0.05 eV of their edge, and the model leaves that out.", "With so narrow a calculated gap, ε∞ and a light band's mass can be far off, and the polarons' values with them."]}, "run_times": {"this_property": ["r²SCAN+rVV10 finite-difference Γ-point phonons with their ground state (20 atoms, 32 k-points): 10 min on 16 vCPUs (Intel Xeon).", "r²SCAN DFPT permittivity and Born charges with their ground state (20 atoms, 32 k-points, further k-points of its own for the field's response): 5.0 min on 16 vCPUs (Intel Xeon).", "r²SCAN+rVV10 single point with band energies, 5 runs (20 atoms, 18 k-points): from 15 s (bands at 8 k-points) to 53 s (bands at 105 k-points) on 16 vCPUs (Intel Xeon), summing to 2.5 min.", "Together these used 4.7 vCPU-hours."]}}